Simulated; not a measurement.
{"formula": "(C4H4N2)(C4H4O4)", "space_group": "P-1", "property": "orbital make-up of the electronic states", "method": {"name": "r²SCAN+rVV10, with Löwdin's projections of the states", "program": "our DFT code", "known_error": "In our tests on 61 crystals, our DFT code and VASP agreed within 0.05 eV on a centre and 1 point on a share nine times in ten, but another choice of orbitals often changes a share by 10 to 60% of itself, and typically moves a centre by 0.1 eV, or by 0.3 for an early metal's d and 0.7 for a metal's p."}, "notes": ["Our DFT code projects the states on free atoms' orbitals, made orthogonal by Löwdin's method, and our own script averages over energy, so counts and shares are approximate.", "A shell's centre is the mean energy of the middle 80% of its filled states, over all its element's atoms, and its marks are the means around their 10% and 90% points. Its count includes its share of the bonds, so a formally empty shell has one too.", "Energies are from the valence-band top, and states are counted down to −12 eV. A shell may have gaps between its marks, so its centre is a mean and needn't be a level. Weight in a distant band can pull a mark far out, and the centre too.", "The shares of the highest filled and the lowest empty state are means over any states that are degenerate with them. Those within 0.3 eV can differ, since a flatter band nearby can outweigh that state.", "The rest of the states lies in shells that aren't named, such as most elements' outer s, or in no orbital, as between the atoms.", "The remaining notes are on the crystal's structure and ground state.", "In a crystal of molecules, the gap in r²SCAN+rVV10 was typically 35 to 45% narrower than by G₀W₀ in our tests."], "caution": "Some of these results are doubtful; see the notes after them.", "values": {"filled_shells": {"C 2p": {"electrons_per_atom": 2.6, "centre_eV": -4.83, "lower_mark_eV": -9.6, "upper_mark_eV": -0.7}, "H 1s": {"electrons_per_atom": 0.6, "centre_eV": -5.75, "lower_mark_eV": -10.1, "upper_mark_eV": -2.6}, "O 2p": {"electrons_per_atom": 4.7, "centre_eV": -3.09, "lower_mark_eV": -7.5, "upper_mark_eV": -0.2}, "N 2p": {"electrons_per_atom": 3.6, "centre_eV": -4.01, "lower_mark_eV": -9.7, "upper_mark_eV": -0.6}}, "shares_within_0.3_eV_of_the_valence_band_top_percent": {"O 2p": 60, "N 2p": 16, "C 2p": 15, "H 1s": 4, "the rest": 5}, "shares_within_0.3_eV_of_the_conduction_band_bottom_percent": {"C 2p": 62, "O 2p": 18, "N 2p": 15, "the rest": 4}, "shares_of_the_highest_filled_state_percent": {"O 2p": 66, "C 2p": 16, "N 2p": 12, "H 1s": 2, "the rest": 4}, "shares_of_the_lowest_empty_state_percent": {"C 2p": 66, "O 2p": 18, "N 2p": 12, "H 1s": 1, "the rest": 3}}, "structure": {"cell": {"a": 5.031, "b": 6.093, "c": 6.654, "alpha": 85.35, "beta": 83.62, "gamma": 85.47}, "sites": [["C", "2i", 0.0281, 0.1051, 0.4803], ["C", "2i", 0.1066, 0.6954, 0.9892], ["C", "2i", 0.1328, 0.3422, 0.8922], ["C", "2i", 0.2805, 0.1636, 0.3587], ["H", "2i", 0.1087, 0.7614, 0.4636], ["H", "2i", 0.1984, 0.8515, 0.9805], ["H", "2i", 0.2445, 0.2147, 0.8069], ["H", "2i", 0.4961, 0.4074, 0.2703], ["O", "2i", 0.3233, 0.3745, 0.3622], ["O", "2i", 0.4301, 0.0316, 0.2637], ["N", "2i", 0.2374, 0.5377, 0.8814]], "relaxed_in": "r²SCAN+rVV10", "starting_structure": "a measured one from the Crystallography Open Database"}, "ground_state": {"method": "r²SCAN+rVV10", "program": "our DFT code", "energy_above_hull_meV_per_atom": 248, "magnetic_order": "none"}, "notes_on_the_results": {"notes": ["What a shell has below the lowest energy that is counted, as in the 2s bands of N, O and F, is left out, so its count can be short. That limit may run through a band here, so the marks and centres of H 1s may depend on it.", "The remaining notes are on the crystal's structure and ground state.", "Its volume ends 6% smaller than in the measured structure from which it began. The calculation leaves out thermal and zero-point expansion."]}, "run_times": {"this_property": ["Our DFT code, r²SCAN+rVV10 single point with density of states (22 atoms, 80 k-points, 891-point k-mesh for the density of states): 32 s on 16 vCPUs (AMD EPYC)."]}}